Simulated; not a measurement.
{"property": "XPS core-level shifts at a defect", "host": "diamond", "formula": "C", "space_group": "Fd-3m", "defect": "Rh on a site of C", "symbol": "Rh_C(-1)", "charge": -1, "series": ["Core-level shifts of Rh in diamond", "Core-level shifts of the host's atoms around a guest on a site of C in diamond"], "method": "Every value is calculated by DFT, and not measured, in the plane-wave PAW program VASP 6.6.1. The cell has 216 sites, on a lattice from r²SCAN in our DFT code, with one mean-value k-point, a cutoff of 410 eV and the PAW files C and Rh_pv. The start is the lowest state of this charge in an earlier search of many sites, shapes and spins, in r²SCAN and HSE06. Its relaxation is in the meta-GGA r²SCAN, as a closed shell. That state's bonds, charges and core levels are used to choose at most three atoms, within 5.5 Å of the defect. On that structure, r²SCAN, the screened hybrid HSE06 and the GGA PBEsol give each one's binding energy as the difference of two total energies (ΔSCF), without and with a whole core hole. Its electron leaves the cell, the valence electrons relax, and the atoms and the other core electrons are held. The hole has no spin, and there is no spin–orbit coupling. Such an energy holds a constant of the PAW file, so only its shift is given, from a reference in the same supercell. Our own code aligns each cell with the perfect one by its far atoms' core levels, and takes out the potential of a charged defect's images, as Kumagai and Oba's point charges (Phys. Rev. B 89, 195205) in the crystal's calculated static permittivity. The warm-ups start from neutral atoms' density, which in a charged cell draws a harmless warning from VASP's mixer (BRMIX).", "definitions": "A positive shift is to a higher binding energy. It's that between two peaks of one sample, with one Fermi level, in the limit of few defects. A defect that moves the Fermi level also moves all the peaks together, which isn't counted. A charged defect's own potential is counted, with no screening by free carriers or by a nearby defect of the other sign. The initial-state part is from the Kohn–Sham core level in the ground state, and the screening part is the rest, which is negative where the electrons screen the hole better than at the reference. The final state is the one that an SCF with a closed shell reached, and there are no satellites, widths or intensities. Few atoms lie beside a dilute defect, so a shift doesn't show that its peak could be seen. A small v is a vacancy.", "lab_check": "This method missed its lab check, whose mark was a mean miss of 25%. On 36 shifts of a host's atom with one or two known bonds changed, r²SCAN's mean miss was 0.63 eV, or 56% of the measured shifts' mean size (59% in HSE06 and 52% in PBEsol). Of the 34 that were measured at 0.3 eV or more, it gave 33 the right sign and 1 almost no shift, but it gave the smaller shift of Si–H in silicon the wrong sign. All are lines of O, C, Si, Ge or As, so no metal's line was checked, and none was measured at a lone defect in a bulk crystal. They are of the same bond at a surface, at an interface or in a film, where its strain, screening and charge differ. Our shift was too large in 13 of the 14 where our defect was charged (mostly O–H), and too small in 15 of the 22 where it was neutral. On 6 shifts between two forms of a guest, mostly in heavily doped or implanted samples, r²SCAN's mean miss was 2.55 eV (89%), with every sign right. Most of that miss is from two shifts in SiO₂ between forms of opposite charge, which it made about 2.5 times too large.", "known_error": "In our tests in r²SCAN, a cell about twice as large moved 35 shifts at 16 charged defects by a mean 0.02 eV (1.5% of their mean size) and at most 0.08, and 12 shifts at 6 neutral ones by a mean 0.04 eV (6%) and at most 0.15, at a deep defect in silicon. A cutoff of 600 eV with harder PAW files for the light elements moved 20 shifts by a mean 0.01 eV (0.7%). Like atoms' core levels in the perfect cells differ by up to 0.04 eV, and mostly by under 0.01, so a shift of under 0.1 eV means little. Searching 47 defects again, with three times the random moves, found a state that was over 0.1 eV lower at 5 of their 154 stable charges (3%), all in oxides.", "notes": ["In the search for starts, another spin was too close to this closed shell to tell which is lower.", "A list of an atom's neighbours stops at twelve or fourteen, and may skip mere contacts, so more atoms can lie within its range of lengths.", "With one k-point, atoms that should be alike beside a deep defect in silicon can differ in their places and shifts, and the most shifted of them is the one given. This host has shown the same error."], "run_times": ["r²SCAN relaxation in VASP, with core levels and a triplet's single point, 2 runs (216 atoms): 267 to 418 s each on 16 vCPUs (AMD EPYC, Intel Xeon).", "r²SCAN relaxation of the perfect cell in VASP, with core levels and Bader charges (216 atoms): 156 s on 16 vCPUs (AMD EPYC).", "r²SCAN single point in VASP, and its Bader charges in critic2 (216 atoms): 141 s on 16 vCPUs (AMD EPYC).", "r²SCAN single points without a core hole and with each, in VASP, from a semilocal warm-up, 3 runs (216 atoms): 147 to 221 s each on 16 vCPUs (AMD EPYC).", "HSE06 single point without a core hole, in VASP, from a semilocal warm-up, 3 runs (216 atoms): 303 to 435 s each on 16 vCPUs (AMD EPYC).", "HSE06 single point with a core hole, in VASP, from a semilocal warm-up, 4 runs (216 atoms): 319 to 436 s each on 16 vCPUs (AMD EPYC).", "PBEsol single points without a core hole and with each, in VASP, from a semilocal warm-up, 3 runs (216 atoms): 116 to 213 s each on 16 vCPUs (AMD EPYC).", "PBEsol single point without a core hole, in VASP, from a semilocal warm-up (216 atoms): 80 s on 16 vCPUs (AMD EPYC)."]}